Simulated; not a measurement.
{"material": "amorphous Si₅₁Al₂₃B₁₆Ca₁₀ oxynitride with 29% N", "family": "silicate glasses and oxynitrides", "design": {"base": "Si", "second": "Ca", "second_percent": 10, "third": "Al", "third_percent": 23, "fourth": "B", "fourth_percent": 16, "nitrogen": 29}, "nominal_atomic_percent": {"Al": 9.24, "B": 6.43, "Ca": 4.02, "N": 17.35, "O": 42.48, "Si": 20.49}, "method": "One cell of this glass, which learned potentials quenched from the melt and DFT then relaxed. One cell's values scatter about the glass's. Springs kept the hot anions from pairing. So fast a quench leaves more disorder than a real glass has, and the composition may really crystallise or unmix. VASP then calculated the cells in r²SCAN+rVV10 at one k-point, without spin. A cell counts as relaxed if no force is over 0.15 eV/Å. A learned potential proposes how the ions follow a strain or a field, and directions in which it slides are pinned. That can leave one cell's modulus a fifth too high. The moduli are Voigt's averages, an upper bound. Neighbours are counted within 1.32 times the cation's usual distance to its three nearest anions, and their means are over the cations. The mean bond length averages each kind of bond's median. The formation energy is from the elements' crystals and molecules, whose runs had their own cutoff and k-meshes, with no correction. The electrons' responses are plain r²SCAN's. The spectrum is of independent electrons on a finer mesh, with the empty bands raised by HSE06's shift. Tauc's line is fitted where α is 30,000 to 200,000 per cm, and no gap is given where it ends well below the cells' lowest transitions. The index is at 633 nm, from ε∞ in a finite field, with that spectrum's dispersion.", "check_against_measurements": {"summary": "Against measurements on dense films and bulk glasses of oxides and oxynitrides, this method's mean error, and its root-mean-square error in a change, were: density 1% low and 5% (45 cases); Young's modulus 18% low and 21% (29 cases); index 1% high and 3% (34 cases); dielectric constant κ 3% low and 37% (76 cases); Tauc gap 13% low and 23% (31 cases, and 1 with no value). Over amorphous materials of all sorts, they were 1% high and 2% for 50 bond lengths, and 1% high and 13% for 53 coordination numbers. No formation energy or thermal conductivity was compared.", "properties": {"density": {"bar": "met", "least_change_taken_as_resolved": "12%"}, "Young's modulus": {"bar": "missed, with an error in a change of 21% (23% among films), against a bar of 11% and 64% for predicting no change", "least_change_taken_as_resolved": "26%"}, "refractive index": {"bar": "missed, with an error in a change of 4.1% among films, against a bar of 3.5% and 19% for predicting no change", "least_change_taken_as_resolved": "7%"}, "dielectric constant κ": {"bar": "missed, with an error in a change of 37% (45% among films), against a bar of 15% and 90% for predicting no change", "least_change_taken_as_resolved": "45%"}, "Tauc gap": {"bar": "missed, with an error in a change of 23%, against a bar of 9% and 39% for predicting no change", "least_change_taken_as_resolved": "26%"}, "mean bond length": {"bar": "missed, with an error in a change of 2.7% among films, against a bar of 2% and 22% for predicting no change", "least_change_taken_as_resolved": "4%"}, "mean coordination number": {"bar": "missed, with an error in a change of 13% (15% among films), against a bar of 10% and 69% for predicting no change", "least_change_taken_as_resolved": "17%"}}}, "caution": "Some of these results are doubtful; see the notes after them.", "atoms_in_the_cell": {"Al": 9, "B": 6, "Ca": 4, "N": 17, "O": 41, "Si": 20}, "density_g_per_cm3": 2.697, "youngs_modulus_gpa": 115.445, "mean_coordination": 4.026, "mean_bond_length_angstrom": 1.788, "formation_energy_ev_per_atom": -2.422, "bulk_modulus_gpa": 73.969, "shear_modulus_gpa": 46.555, "failures": [], "structure_from_the_learned_potential": {"cubic_cell_side_angstrom": 10.616, "positions_angstrom": {"Al": [[3.218, 3.884, 1.119], [9.479, 10.595, 4.529], [6.805, 3.947, 8.062], [1.572, 0.766, 5.313], [5.396, 9.487, 0.234], [5.15, 7.411, 5.356], [9.827, 6.731, 0.654], [6.813, 0.005, 2.731], [3.727, 9.904, 6.966]], "B": [[1.16, 3.691, 5.44], [2.587, 4.771, 3.79], [7.574, 5.95, 10.048], [5.631, 7.271, 9.958], [9.938, 0.914, 9.422], [3.109, 7.996, 10.146]], "Ca": [[9.809, 4.768, 7.959], [7.053, 4.114, 2.384], [8.698, 9.187, 9.454], [4.063, 6.889, 2.213]], "N": [[1.53, 3.111, 0.807], [6.92, 7.15, 0.013], [4.972, 3.182, 0.871], [4.488, 7.884, 0.002], [6.125, 9.672, 9.101], [7.006, 1.576, 1.78], [2.203, 4.663, 5.083], [5.15, 3.38, 8.559], [8.212, 4.719, 4.334], [3.734, 5.021, 10.303], [9.257, 8.755, 4.832], [6.854, 4.742, 9.826], [9.129, 0.561, 0.021], [8.817, 7.458, 2.108], [5.045, 8.756, 6.612], [0.443, 10.414, 9.209], [3.081, 4.879, 2.61]], "O": [[7.729, 8.513, 7.343], [0.835, 10.458, 1.291], [0.601, 0.32, 3.876], [4.219, 8.245, 4.072], [2.854, 10.021, 2.888], [8.924, 6.12, 9.791], [10.522, 2.324, 9.289], [6.541, 9.093, 1.703], [10.253, 8.451, 7.467], [3.068, 5.44, 7.577], [10.403, 6.344, 4.06], [0.507, 10.602, 6.387], [2.351, 7.079, 9.473], [0.621, 8.467, 2.981], [8.277, 3.058, 7.588], [6.822, 5.062, 6.771], [4.782, 0.373, 0.811], [3.801, 3.173, 6.437], [2.297, 9.264, 7.645], [6.206, 6.379, 2.395], [5.688, 7.081, 8.591], [2.473, 9.108, 10.597], [6.769, 1.011, 7.169], [3.214, 10.573, 5.333], [5.428, 10.587, 3.781], [9.384, 2.786, 1.622], [10.582, 8.186, 0.034], [6.372, 1.551, 9.778], [1.43, 2.412, 5.582], [10.454, 5.212, 1.147], [0.201, 3.877, 3.318], [8.955, 6.431, 6.387], [9.09, 0.64, 8.204], [4.364, 0.845, 7.878], [4.51, 5.781, 5.422], [10.538, 4.24, 5.758], [1.232, 4.618, 9.157], [8.662, 0.208, 2.901], [8.801, 1.188, 5.572], [2.571, 2.434, 8.847], [6.826, 7.065, 5.065]], "Si": [[1.295, 3.004, 9.726], [3.53, 4.793, 6.177], [4.029, 9.859, 4.008], [0.741, 9.694, 7.689], [8.339, 1.508, 7.074], [8.69, 1.294, 1.405], [6.139, 8.481, 7.827], [5.73, 1.685, 0.678], [3.906, 2.516, 7.922], [1.244, 9.936, 2.73], [5.204, 4.167, 10.062], [7.602, 5.737, 5.549], [9.873, 4.821, 4.316], [0.887, 9.53, 10.57], [2.65, 5.526, 9.129], [7.164, 7.484, 1.724], [0.142, 3.727, 1.673], [9.037, 8.071, 6.4], [9.818, 7.754, 3.507], [5.986, 0.638, 8.517]]}}, "structure_relaxed_by_dft": {"cubic_cell_side_angstrom": 10.58, "positions_angstrom": {"Al": [[3.221, 3.853, 1.117], [9.476, 10.562, 4.545], [6.759, 3.949, 8.006], [1.557, 0.767, 5.319], [5.377, 9.45, 0.256], [5.135, 7.402, 5.299], [9.836, 6.714, 0.666], [6.819, 0.004, 2.749], [3.712, 9.862, 6.946]], "B": [[1.142, 3.657, 5.495], [2.534, 4.71, 3.781], [7.566, 5.937, 10.015], [5.609, 7.22, 9.933], [9.884, 0.923, 9.384], [3.105, 7.978, 10.101]], "Ca": [[9.772, 4.709, 7.979], [6.992, 4.075, 2.414], [8.66, 9.17, 9.432], [4.006, 6.843, 2.217]], "N": [[1.54, 3.072, 0.791], [6.916, 7.141, 0.007], [4.977, 3.178, 0.881], [4.473, 7.843, 0.011], [6.075, 9.638, 9.067], [7.0, 1.57, 1.789], [2.179, 4.607, 5.084], [5.131, 3.345, 8.54], [8.198, 4.71, 4.292], [3.719, 5.0, 10.271], [9.231, 8.719, 4.834], [6.829, 4.748, 9.76], [9.097, 0.566, 0.019], [8.797, 7.416, 2.11], [5.031, 8.73, 6.564], [0.441, 10.395, 9.155], [3.045, 4.833, 2.605]], "O": [[7.696, 8.482, 7.331], [0.841, 10.476, 1.276], [0.611, 0.373, 3.86], [4.209, 8.246, 4.024], [2.857, 10.046, 2.868], [8.929, 6.08, 9.789], [10.467, 2.343, 9.23], [6.523, 9.06, 1.722], [10.203, 8.388, 7.471], [3.096, 5.398, 7.541], [10.404, 6.324, 4.055], [0.454, 10.511, 6.319], [2.347, 7.068, 9.409], [0.624, 8.476, 2.972], [8.232, 3.063, 7.552], [6.715, 5.017, 6.676], [4.765, 0.37, 0.831], [3.863, 3.155, 6.368], [2.275, 9.216, 7.598], [6.162, 6.34, 2.373], [5.654, 7.054, 8.558], [2.473, 9.092, 10.561], [6.717, 1.021, 7.131], [3.196, 10.548, 5.323], [5.429, 0.013, 3.795], [9.365, 2.798, 1.605], [10.556, 8.186, 0.051], [6.367, 1.533, 9.762], [1.41, 2.386, 5.733], [10.505, 5.217, 1.168], [0.231, 3.839, 3.326], [8.895, 6.379, 6.385], [9.028, 0.635, 8.168], [4.333, 0.831, 7.847], [4.458, 5.791, 5.332], [10.481, 4.223, 5.769], [1.233, 4.607, 9.113], [8.666, 0.2, 2.899], [8.761, 1.211, 5.535], [2.545, 2.425, 8.767], [6.81, 7.056, 5.02]], "Si": [[1.291, 2.989, 9.68], [3.539, 4.769, 6.124], [4.024, 9.862, 3.992], [0.717, 9.64, 7.65], [8.289, 1.513, 7.038], [8.678, 1.293, 1.412], [6.101, 8.448, 7.794], [5.72, 1.675, 0.693], [3.896, 2.505, 7.866], [1.246, 9.948, 2.714], [5.194, 4.154, 10.029], [7.562, 5.707, 5.505], [9.857, 4.801, 4.305], [0.892, 9.535, 10.528], [2.652, 5.511, 9.085], [7.145, 7.446, 1.726], [0.177, 3.71, 1.671], [8.993, 8.022, 6.388], [9.794, 7.734, 3.506], [5.956, 0.642, 8.493]]}}, "notes_on_the_results": {"known_limit": "Over the 6 cells of amorphous Si₅₁Al₂₃B₁₆Ca₁₀ oxynitride with 29% N, 2 of the 38 B atoms have only two neighbours. The learned potential's fast quench often leaves such atoms, so boron's coordination here, and the properties that depend on it, needn't be a real glass's."}, "run_times": ["melt and quench on the learned potential PET-MAD-S 1.6 (with VASP's single points, to correct its pressure), 6 runs (97 to 102 atoms): 6,095 to 7,608 s each on 4 vCPUs (AMD EPYC).", "r²SCAN+rVV10 relaxation in VASP, 6 runs (97 to 102 atoms): 194 to 420 s each on 16 vCPUs (AMD EPYC, Intel Xeon).", "r²SCAN response to a field in VASP, 4 runs (97 to 102 atoms): 770 to 1,255 s each on 16 vCPUs (AMD EPYC).", "r²SCAN+rVV10 force constants in VASP, 4 runs (97 to 102 atoms): 368 to 760 s each on 16 vCPUs (AMD EPYC, Intel Xeon).", "r²SCAN+rVV10 elastic constants in VASP, 6 runs (97 to 102 atoms): 667 to 954 s each on 16 vCPUs (AMD EPYC, Intel Xeon).", "HSE06 levels in VASP, 4 runs (97 to 102 atoms): 125 to 153 s each on 16 vCPUs (AMD EPYC).", "r²SCAN optical spectrum in VASP, 4 runs (97 to 102 atoms): 553 to 581 s each on 16 vCPUs (AMD EPYC)."]}